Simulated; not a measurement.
{"formula": "Ca2GaAlO5", "space_group": "Cmc2_1", "property": "orbital make-up of the electronic states", "method": {"name": "r²SCAN, with Löwdin's projections of the states", "program": "our DFT code", "known_error": "In our tests on 61 crystals, our DFT code and VASP agreed within 0.05 eV on a centre and 1 point on a share nine times in ten, but another choice of orbitals often changes a share by 10 to 60% of itself, and typically moves a centre by 0.1 eV, or by 0.3 for an early metal's d and 0.7 for a metal's p."}, "notes": ["Our DFT code projects the states on free atoms' orbitals, made orthogonal by Löwdin's method, and our own script averages over energy, so counts and shares are approximate.", "A shell's centre is the mean energy of the middle 80% of its filled states, over all its element's atoms, and its marks are the means around their 10% and 90% points. Its count includes its share of the bonds, so a formally empty shell has one too.", "What a shell has below the lowest energy that is counted, as in the 2s bands of N, O and F, is left out, so its count can be short.", "Energies are from the valence-band top, and states are counted down to −12 eV, or −17 for Ga 4s. A shell may have gaps between its marks, so its centre is a mean and needn't be a level. Weight in a distant band can pull a mark far out, and the centre too.", "The shares of the highest filled and the lowest empty state are means over any states that are degenerate with them. Those within 0.3 eV can differ, since a flatter band nearby can outweigh that state.", "The empty d shell of Ca is projected on for the shares, and not for the counts.", "The d shell of Ca is wide enough to take in part of the neighbours' states, so its weight in the filled states can be too high.", "The remaining notes are on the crystal's structure and ground state.", "The gap in r²SCAN is typically 20 to 30% too narrow, by our tests."], "caution": "Some of these results are doubtful; see the notes after them.", "values": {"filled_shells": {"Ga 4s": {"electrons_per_atom": 0.6, "centre_eV": -5.48, "lower_mark_eV": -7.7, "upper_mark_eV": -3.7}, "Ga 4p": {"electrons_per_atom": 0.8, "centre_eV": -3.2, "lower_mark_eV": -4.4, "upper_mark_eV": -1.7}, "Al 3p": {"electrons_per_atom": 0.7, "centre_eV": -3.52, "lower_mark_eV": -5.1, "upper_mark_eV": -1.8}, "O 2p": {"electrons_per_atom": 5.2, "centre_eV": -1.96, "lower_mark_eV": -4.6, "upper_mark_eV": -0.5}}, "shares_within_0.3_eV_of_the_valence_band_top_percent": {"O 2p": 95, "Ca 3d": 3, "the rest": 2}, "shares_within_0.3_eV_of_the_conduction_band_bottom_percent": {"Ga 4s": 26, "O 2p": 9, "Ca 3d": 9, "the rest": 56}, "shares_of_the_highest_filled_state_percent": {"O 2p": 96, "Ca 3d": 2, "the rest": 2}, "shares_of_the_lowest_empty_state_percent": {"Ga 4s": 26, "Ca 3d": 8, "O 2p": 6, "the rest": 60}}, "structure": {"cell": {"a": 3.118, "b": 12.5, "c": 10.333}, "sites": [["Ca", "4a", 0, 0.0959, 0], ["Ca", "4a", 0, 0.1471, 0.3735], ["Ga", "4a", 0, 0.2203, 0.6514], ["Al", "4a", 0, 0.4671, 0.2252], ["O", "4a", 0, 0.0549, 0.6424], ["O", "4a", 0, 0.2759, 0.0209], ["O", "4a", 0, 0.3138, 0.2702], ["O", "4a", 0, 0.3761, 0.6766], ["O", "4a", 0, 0.4946, 0.8892]], "relaxed_in": "r²SCAN", "starting_structure": "a calculated one from the Alexandria database"}, "ground_state": {"method": "r²SCAN", "program": "our DFT code", "energy_above_hull_meV_per_atom": 64, "magnetic_order": "none"}, "notes_on_the_results": {"notes": ["The rest of the states lies in shells that aren't named, such as most elements' outer s, or in no orbital, as between the atoms. At the conduction-band bottom it is so large that the named shells are a poor description. Most metals' empty p shells aren't projected on, so their neighbours' counts and shares take in part of that weight.", "The remaining notes are on the crystal's structure and ground state.", "The crystal lies 64 meV per atom above another structure of this formula, one from OQMD in space group Ima2."]}, "run_times": {"this_property": ["Our DFT code, r²SCAN single point with density of states, 2 runs (18 atoms, 192 k-points, 1,944-point k-mesh for the density of states): 42 s to 1.9 min each on 16 vCPUs.", "Of these, the runs added for the analysis of the shells (methods run: r²SCAN) used 31 vCPU-minutes.", "Of these, the runs added for the analysis of the band edges (methods run: r²SCAN) used 11 vCPU-minutes.", "A calculation may also rest on runs that weren't added for it."]}}